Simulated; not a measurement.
{"series": "Al(C2H5)*, on the clean faces of conductors", "what_changes": "the face", "about": "These values are gathered from the members' own records, and the series may have further members that aren't given here. A pair of members is compared in the methods that have both. The methods disagree on it if two put it in opposite orders, each by more than any stated margin, and it's otherwise too close to tell if one is within that margin. Signs are counted likewise. A percentage is null where the mean size is within the margin. Agreement between methods doesn't show that they're right.", "quantities": [{"quantity": "the energy of Al(solid) + 2 CH4(g) → Al(C2H5)* + 1.5 H2(g), in eV", "methods_and_checks": ["Plane-wave PAW DFT. rev-vdW-DF2 made the structures and vibrations, from starts that learned potentials proposed, and r²SCAN+rVV10, optB88-vdW and RPBE are single points on those structures. optB88-vdW is close kin to rev-vdW-DF2, so their agreement shows little, and RPBE has no dispersion, so it binds large fragments too weakly. A star marks what is adsorbed. Each fragment is alone in its cell on a clean face, where a film that grows is crowded and rough. Energies are electronic, with no zero-point energy unless they say so. Against 9 binding energies of H, O and small molecules on Ru, Rh and Ir, derived from measurements, the mean absolute error was 0.33 eV (29% of the mean size) in rev-vdW-DF2, 0.49 (43%) in r²SCAN+rVV10, 0.33 (29%) in optB88-vdW and 0.29 (25%) in RPBE. In rev-vdW-DF2, all of them were too strong. RPBE's error is mostly that of NH₃ and two alkanes, which it binds too weakly or not at all. In rev-vdW-DF2, 7 differences between them of over 0.2 eV (0.61 on average) were 25% off, and 100% had the right sign. So rev-vdW-DF2 missed our pass mark (0.2 eV and 25%, with differences under 50% off and 85% right in sign). Trends between faces are barely tested. No measured case had a halogen, a precursor or a large ligand, or was on Mo or a compound. In all 26 whole reactions that were checked against tabulated enthalpies (of metal halides, carbonyls and RuO₄), all four methods put the way from the gaseous precursor to the film too far uphill, by a mean 1.6 to 1.9 eV a molecule (47% to 57% of the mean size). Their spread doesn't show this error, and how it's shared among the steps is unknown."], "members": [{"member": "Al₃Sc(111)", "rev-vdW-DF2": 0.79, "r²SCAN+rVV10": 0.85, "optB88-vdW": 0.66, "RPBE": 1.22}, {"member": "Al₃Ti(110)", "rev-vdW-DF2": 0.74, "r²SCAN+rVV10": 0.84, "optB88-vdW": 0.67, "RPBE": 1.18}, {"member": "CoAl(110)", "rev-vdW-DF2": -0.19, "r²SCAN+rVV10": -0.17, "optB88-vdW": -0.28, "RPBE": 0.31}, {"member": "D0₂₃-ZrAl₃(110)", "rev-vdW-DF2": 0.85, "r²SCAN+rVV10": 0.93, "optB88-vdW": 0.79, "RPBE": 1.27}, {"member": "IrAl(110)", "rev-vdW-DF2": -0.55, "r²SCAN+rVV10": -0.59, "optB88-vdW": -0.64, "RPBE": -0.06}, {"member": "NiAl(100)", "rev-vdW-DF2": 0.18, "r²SCAN+rVV10": 0.34, "optB88-vdW": 0.03, "RPBE": 0.5}, {"member": "NiAl(110)", "rev-vdW-DF2": 0.43, "r²SCAN+rVV10": 0.45, "optB88-vdW": 0.33, "RPBE": 0.9}, {"member": "Ni₂Al₃(10-11)", "rev-vdW-DF2": 0.69, "r²SCAN+rVV10": 0.82, "optB88-vdW": 0.54, "RPBE": 1.05}, {"member": "RhAl(110)", "rev-vdW-DF2": -0.21, "r²SCAN+rVV10": -0.17, "optB88-vdW": -0.31, "RPBE": 0.3}, {"member": "RuAl(100)", "rev-vdW-DF2": 1.75, "r²SCAN+rVV10": 2.08, "optB88-vdW": 1.65, "RPBE": 2.33}, {"member": "RuAl(110)", "rev-vdW-DF2": -0.21, "r²SCAN+rVV10": -0.18, "optB88-vdW": -0.31, "RPBE": 0.35}, {"member": "γ-TiAl(110)", "rev-vdW-DF2": 0.44, "r²SCAN+rVV10": 0.5, "optB88-vdW": 0.36, "RPBE": 0.91}, {"member": "η₂-CuAl(001)", "rev-vdW-DF2": 1.0, "r²SCAN+rVV10": 1.33, "optB88-vdW": 0.8, "RPBE": 1.43}, {"member": "θ-CuAl₂(001)", "rev-vdW-DF2": 1.13, "r²SCAN+rVV10": 1.25, "optB88-vdW": 1.03, "RPBE": 1.56}, {"member": "θ-CuAl₂(101)", "rev-vdW-DF2": 0.9, "r²SCAN+rVV10": 0.91, "optB88-vdW": 0.85, "RPBE": 1.33}], "agreement": {"margin": 0.05, "all methods but RPBE": {"on_each_member's_sign": {"agree": 14, "disagree": 0, "too_close_to_tell": 1}, "on_each_pair's_order": {"agree": 94, "disagree": 1, "too_close_to_tell": 10}}, "all methods": {"on_each_member's_sign": {"agree": 11, "disagree": 3, "too_close_to_tell": 1}, "on_each_pair's_order": {"agree": 93, "disagree": 1, "too_close_to_tell": 11}}, "r²SCAN+rVV10 against rev-vdW-DF2": {"on_each_member's_sign": {"agree": 15, "disagree": 0}, "on_each_pair's_order": {"agree": 96, "disagree": 1, "too_close_to_tell": 8}, "mean_difference": 0.0967, "mean_absolute_difference_as_percent_of_the_mean_size": 15.2, "mean_absolute_difference_in_changes_between_members_as_percent_of_their_mean_size": 16.1}, "optB88-vdW against rev-vdW-DF2": {"on_each_member's_sign": {"agree": 14, "disagree": 0, "too_close_to_tell": 1}, "on_each_pair's_order": {"agree": 96, "disagree": 0, "too_close_to_tell": 9}, "mean_difference": -0.105, "mean_absolute_difference_as_percent_of_the_mean_size": 15.6, "mean_absolute_difference_in_changes_between_members_as_percent_of_their_mean_size": 6.0}, "RPBE against rev-vdW-DF2": {"on_each_member's_sign": {"agree": 12, "disagree": 3}, "on_each_pair's_order": {"agree": 97, "disagree": 0, "too_close_to_tell": 8}, "mean_difference": 0.456, "mean_absolute_difference_as_percent_of_the_mean_size": 68.0, "mean_absolute_difference_in_changes_between_members_as_percent_of_their_mean_size": 10.8}}}]}